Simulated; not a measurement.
{"formula": "CaMnNiAs2", "space_group": "I-4m2", "property": "optical response and colour of a metal", "method": {"name": "r²SCAN", "program": "dft", "known_error": "In our tests on 21 metals, its reflectance near 633 nm missed the measured one by 4 percentage points in the median, but by 19 to 28 in copper, TiN and AuAl₂, and in an earlier test by 38 in VN."}, "notes": ["The spectrum is that of independent particles, without local fields or spin–orbit coupling. The free electrons' damping isn't calculated, but taken as 0.1 eV. The transitions between bands are smeared by 0.1 eV, and their lifetimes, which would smooth peaks and dips, are left out.", "A reflectance is a flat surface's at normal incidence, and the colour is that of its mirror reflection in daylight. They and ε are means over polarisations. The film is free-standing and has that mean ε, and the sunlight is AM1.5G. The sphere is far smaller than the wavelength, and a value for a range is a mean over photon energy. The dip is the lowest clear local minimum from 390 to 750 nm, and its place is only rough.", "These are the figures of the magnetic order that is given, and can change much with that order. The plasma energy and colour can be far off if the moments are false.", "The lowest plasmon is taken as the first energy at which ε₁ rises through zero with an ε₂ under 2, or under 5 if that zero is sharp. The strongest peak of energy loss can lie far higher. Over 8 eV ε₁ often grazes zero, so the plasmon can be many eV wide, and another zero could have counted. Its energy hasn't been tested against measurement.", "The remaining notes are on the crystal's structure and ground state.", "r²SCAN can give a metal moments that are too large, or that the real one lacks, and can choose the wrong order."], "caution": "The crystal's structure or ground state is in some doubt; see the notes after the results.", "structure": {"cell": {"a": 3.98, "c": 11.41}, "sites": [["Ca", "2a", 0, 0, 0], ["Mn", "2c", 0, 0.5, 0.25], ["Ni", "2d", 0, 0.5, 0.75], ["As", "4e", 0, 0, 0.3711]], "relaxed_in": "r²SCAN", "starting_structure": "a calculated one from the Alexandria database"}, "values": {"unscreened_plasma_energy_of_free_electrons_eV": 3.51, "least_unscreened_plasma_energy_over_polarisations_eV": 3.3, "polarisation_of_plasmon_and_onset": "along c", "lowest_plasmon_eV": 16.4, "interband_onset_eV": null, "reflectance_percent": {"450 nm": 40, "550 nm": 37, "633 nm": 42, "650 nm": 43}, "permittivity_at_633_nm": {"ε1": 1.9, "ε2": 12}, "dip_in_reflectance": {"wavelength_nm": 530, "reflectance_percent": 36}, "interband_ε2": {"0.5 eV": 42, "0.75 eV": 25, "1 eV": 18, "1.25 eV": 15, "1.5 eV": 12, "2 eV": 11, "3 eV": 9.7, "5 eV": 7.5}, "colour_CIELAB": {"L*": 68, "a*": 6, "b*": -2, "C*": 6}, "sunlight_absorbed_by_an_opaque_piece_percent": 53, "daylight_through_a_10_nm_film_percent": 40, "width_of_hyperbolic_range_eV": 0.0, "absorption_of_a_small_sphere_in_water_um2_per_um3": {"400 to 700 nm": 18, "700 to 1350 nm": 8.4}, "mean_interband_ε2_from_800_to_2500_nm": 21}, "ground_state": {"method": "r²SCAN", "program": "dft", "energy_above_hull_meV_per_atom": 100, "magnetic_order": "ferromagnetic", "kind_of_order_is_decided_in_this_method": false}, "notes_on_the_results": {"notes": ["The free electrons' plasma energy is 3.51 eV (3.3 across c and 3.9 along c). The plasmon is given for light polarised along c, where the crystal conducts best. That polarisation's ε₁ first rises through zero at 2.21 eV, but with an ε₂ of 10 that is too damped to count as a plasmon. The lowest zero that is sharp, or has little loss, is the plasmon at 16.40 eV.", "Up to 8 eV, the mean ε₂ of the transitions between bands has local peaks of 43 at 0.5 eV and 10 at 3.9 eV. For light polarised along c, the ε₂ of the transitions between bands is already over 1 at 0.3 eV, the lowest energy that is looked at, so no onset is given. A clear window, in which it stays under 1 just above the plasmon, is looked for only where the plasmon lies under 5 eV.", "At 633 nm, by axis, ε is 3.4 + 11i across c and −1.1 + 13i along c. Depending on the polarisation, it reflects 39% across c and 48% along c, a contrast of 9 points.", "The absorption of a small sphere of it in water has no strong, clear peak between 0.5 and 5 eV, but rises to 60 μm² per μm³ by 5 eV. The sphere's plasmon needs ε₁ near −3.5 and a small ε₂.", "From 5.02 eV to 7.25 eV, ε₁ is negative for one polarisation and positive for another, and that is the widest of several such stretches. But to count as hyperbolic it has to be larger in size than ε₂ in both, and no such range is 0.05 eV wide. Within that stretch it comes nearest at 5.64 eV, where ε is 1.8 + 5.8i across c and −1.9 + 6.7i along c.", "The remaining notes are on the crystal's structure and ground state.", "The magnetic order is undecided, since the lowest states are too close to rank with confidence."]}, "run_times": {"this_property": ["r²SCAN single point with independent-particle optics (5 atoms, 1,568 k-points, 784-point k-mesh for the optics, 83 bands, k·p interpolation between the k-points, spin-polarised): 2.3 min on 4 vCPUs (AMD EPYC)."]}}